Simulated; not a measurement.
{"formula": "ScAu2Zn4", "space_group": "P4_2/mnm", "property": "plasma frequency and Fermi velocity", "method": {"name": "r²SCAN", "program": "The DFT code and BoltzTraP2 26.3.1", "known_error": "In our tests on 28 metals, its plasma frequencies missed the measured ones by 13% in the median and were mostly too high, most of all in the magnets Fe and FeSn, at 1.7 and 2.6 times the measured."}, "notes": ["BoltzTraP2 interpolated the bands from 1500 irreducible k-points. The sums over the Fermi surface are at 300 K, without spin–orbit coupling. The plasma frequency is Drude's, unscreened. All electrons are taken to have one mean free path λ, which isn't calculated. Correlations that make electrons heavier are left out."], "structure": {"cell": {"a": 7.405, "c": 4.282}, "sites": [["Sc", "2a", 0, 0, 0], ["Au", "4f", 0.3066, 0.3066, 0], ["Zn", "8i", 0.1372, 0.6099, 0]], "relaxed_in": "r²SCAN", "starting_structure": "a calculated one from the Alexandria database"}, "values": {"plasma_frequency_eV": 4.54, "rms_fermi_velocity_1e5_m_per_s": 6.66, "resistivity_times_mean_free_path_1e-16_ohm_m2": 17.3, "lowest_plasma_frequency_eV": 4.17, "highest_plasma_frequency_eV": 5.21, "resistivity_times_mean_free_path_along_best_axis_1e-16_ohm_m2": 14.6, "resistivity_times_mean_free_path_along_worst_axis_1e-16_ohm_m2": 19.1}, "ground_state": {"method": "r²SCAN", "program": "dft", "energy_above_hull_meV_per_atom": 45, "magnetic_order": "none"}, "notes_on_the_results": {"notes": ["The plasma frequency is 4.17 eV in the ab plane and 5.21 along c, with a root mean square of 4.54. On their own k-mesh, these sums have 0.30 states per eV and atom at the Fermi level.", "The resistivity times λ is 19.1 × 10⁻¹⁶ Ω m² in the ab plane and 14.6 along c, with a harmonic mean of 17.3."]}, "run_times": {"this_property": ["r²SCAN single point with band energies (14 atoms, 180 k-points, bands at 42 k-points): 21 s on 4 vCPUs (AMD EPYC).", "r²SCAN single point with band energies, 9 runs (14 atoms, 180 k-points): from 12 s (bands at 320 k-points) to 68 s (bands at 750 k-points) on 16 vCPUs, summing to 3.6 min.", "BoltzTraP2, band interpolation and Boltzmann transport, 5 runs (14 atoms, 7 bands): from 6 s (42 irreducible k-points) to 20 s (1,500 irreducible k-points) on 4 vCPUs (Intel Xeon), summing to 49 s.", "Together these used 63 vCPU-minutes."]}}